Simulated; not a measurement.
{"formula": "Ti3Ga2", "space_group": "P4/mbm", "property": "relaxed structure and formation energy", "method": {"name": "r²SCAN", "program": "dft", "known_error": "On alloys and other crystals with few anions or none in our tests, it missed measured formation enthalpies by 0.05 eV per atom and volumes by 1.5% on average. Its competing phases and elements may have used any of our builds. Put on one zero, their energies agreed within 0.13 meV per atom in nine of ten, but about one magnetic run in fifty ended in another state."}, "notes": ["A learned potential took the relaxation's first steps, and DFT finished it. No distortion of lower symmetry was looked for, except any that an order of spins or orbitals brings, so the crystal may be unstable against one.", "The hull is built from a list of measured and predicted phases of these elements, in the same method. Most of those were relaxed by a learned potential and then loosely by DFT, which in a few left the potential's cell as it was.", "In our tests the cohesive energies of 22 transition metals missed by 0.4 eV per atom on average, and a compound carries its elements' errors in proportion.", "The states at the Fermi level are averaged over about 0.1 eV.", "A label such as Ti1 counts that element's sites, in the structure's order.", "The formation energy is relative to ω-Ti (lower in r²SCAN than its usual form) and α-Ga.", "Our list of phases has no other structure of this formula, so none was compared.", "r²SCAN can give a metal moments that are too large, or that the real one lacks, and can choose the wrong order."], "values": {"formation_energy_eV_per_atom": -0.471, "energy_above_hull_meV_per_atom": 40, "cohesive_energy_eV_per_atom": 4.42, "band_gap_eV": 0.0, "states_at_fermi_level_per_eV_per_atom": 0.62, "unenhanced_sommerfeld_coefficient_mJ_per_K2_per_mol_of_atoms": 1.45, "density_g_per_cm3": 5.71, "volume_Å3_per_atom": 16.46, "magnetic_order": "antiferromagnetic", "kind_of_order_is_decided_in_this_method": true, "net_moment_μB_per_formula_unit": 0.0, "dimensions_of_bonding": 3, "is_polar": false, "nearest_neighbours_Å": {"Ga–Ga": 2.47, "Ti–Ga": 2.59}, "neighbours": {"Ti1": "4 Ga at 2.74 Å and 10 Ti (8 at 3.08 and 2 at 3.42 Å)", "Ti2": "6 Ga (2 at 2.59 and 4 at 2.72 Å) and 7 Ti (4 at 3.08, 2 at 3.42 and 1 at 3.44 Å)", "Ga": "1 Ga at 2.47 Å and 8 Ti (2 at 2.59, 4 at 2.72 and 2 at 2.74 Å)"}, "lowest_mixture_of_other_formulas": [{"formula": "Ti5Ga3", "space_group": "I4/mcm", "share_of_atoms": 0.8, "formation_energy_eV_per_atom": -0.507, "structure_is_from": "the Materials Project"}, {"formula": "TiGa", "space_group": "P4/mmm", "share_of_atoms": 0.2, "formation_energy_eV_per_atom": -0.527, "structure_is_from": "the Materials Project"}], "energy_above_that_mixture_meV_per_atom": 40}, "structure": {"cell": {"a": 6.935, "c": 3.421}, "sites": [["Ti", "2a", 0, 0, 0], ["Ti", "4h", 0.1751, 0.6751, 0.5], ["Ga", "4g", 0.3739, 0.8739, 0]], "relaxed_in": "r²SCAN", "before_relaxation": {"source": "a calculated one from the Alexandria database", "space_group": "P4/mbm", "cell": {"a": 7.043, "c": 3.328}, "sites": [["Ti", "2a", 0, 0, 0], ["Ti", "4h", 0.175, 0.675, 0.5], ["Ga", "4g", 0.3732, 0.8732, 0]]}}, "notes_on_the_results": {"notes": ["The relaxed crystal is itself among the listed phases, one built by analogy with a form of Zr₃Ga₂."]}, "run_times": {"relaxation_and_ground_state": ["The learned potential PET-MAD, first guess at the structure, which DFT may not use (10 atoms): 20 s on 4 vCPUs (AMD EPYC).", "r²SCAN single point, 13 runs: from 6 s (10 atoms, 72 k-points, spin-polarised) to 86 s (20 atoms, 96 k-points, spin-polarised, light settings) on 4 vCPUs, summing to 7.6 min.", "r²SCAN single point, 8 runs (spin-polarised): from 6 s (10 atoms, 192 k-points, light settings) to 34 s (20 atoms, 250 k-points) on 16 vCPUs, summing to 2.0 min.", "r²SCAN relaxation, 3 runs (spin-polarised): from 13 s (10 atoms, 224 k-points, 7 steps) to 50 s (20 atoms, 128 k-points, 6 steps) on 16 vCPUs, summing to 92 s.", "r²SCAN single point (10 atoms, 192 k-points, spin-polarised, light settings): 54 s on 4 vCPUs (AMD EPYC).", "r²SCAN single point with band energies (20 atoms, 250 k-points, bands at 88 k-points, spin-polarised): 45 s on 16 vCPUs (Intel Xeon).", "Together these used 1.7 vCPU-hours."]}}